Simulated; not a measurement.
{"formula": "SrNbO2N", "space_group": "P4mm", "property": "effective masses", "method": {"name": "r²SCAN without spin–orbit coupling or phonons, as the bare bands' conductivity masses, averaged over each edge's carriers at 300 K", "program": "The DFT code and BoltzTraP2 26.3.1", "known_error": "In our tests against HSE06 with spin–orbit coupling, r²SCAN's mean masses were 8% off for the electrons of 12 semiconductors and 13% off for the holes of nine, which were mostly too light."}, "notes": ["A carrier's mass is the harmonic mean over directions.", "The distance to the next band is the least at one k-point, among the states within 0.1 eV of the edge.", "Coordinates of k are in the reciprocal axes of the conventional cell.", "The remaining notes are on the crystal's structure and ground state.", "The gap in r²SCAN is typically 20 to 30% too narrow, by our tests."], "caution": "The crystal's structure or ground state is in some doubt; see the notes after the results.", "values": {"electron_mass_mₑ": 0.62, "electron_masses_by_direction_mₑ": {"in the ab plane": 0.42, "along c": 11}, "electron_density_of_states_mass_mₑ": 1.2, "effective_density_of_conduction_states_at_300_K_per_cm3": 3.2e+19, "conduction_bottom_at": "Γ", "distance_to_the_next_conduction_band_eV": 2.47, "hole_mass_mₑ": 0.67, "hole_masses_by_direction_mₑ": {"in the ab plane": 12, "along c": 0.23}, "hole_density_of_states_mass_mₑ": 6.0, "effective_density_of_valence_states_at_300_K_per_cm3": 3.7e+20, "valence_top_at": "near k = (0.5, 0.28, 0)", "distance_to_the_next_valence_band_eV": 0.71}, "structure": {"cell": {"a": 3.934, "c": 4.536}, "sites": [["Sr", "1a", 0, 0, 0], ["Nb", "1b", 0.5, 0.5, 0.4788], ["O", "2c", 0.5, 0, 0.3823], ["N", "1b", 0.5, 0.5, 0.8755]], "relaxed_in": "r²SCAN", "starting_structure": "a calculated one from the Open Quantum Materials Database"}, "ground_state": {"method": "r²SCAN", "program": "dft", "energy_above_hull_meV_per_atom": 23, "magnetic_order": "none"}, "notes_on_the_results": {"notes": ["The remaining notes are on the crystal's structure and ground state.", "The crystal lies 23 meV per atom above another structure of this formula, one from OQMD in space group Ima2."]}, "run_times": {"this_property": ["r²SCAN single point with band energies, 7 runs (5 atoms, 128 k-points): from 4 s (bands at 1 k-point) to 27 s (bands at 247 k-points) on 4 vCPUs, summing to 77 s.", "BoltzTraP2, band interpolation and Boltzmann transport (5 atoms, 3 bands, 828 irreducible k-points): 69 s on 4 vCPUs (AMD EPYC).", "Together these used 9.7 vCPU-minutes."]}}